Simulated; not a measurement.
{"formula": "Rb3LaAc2O6", "space_group": "C2/m", "property": "elastic stiffness", "method": {"name": "r²SCAN, from the stresses under strains of about 1% with the atoms relaxed, at 0 K", "program": "dft", "known_error": "In our tests of r²SCAN on semiconductors and insulators without moments, the bulk modulus was typically 6% from the measured one (167 crystals), and the shear modulus 4%, mostly too high (57)."}, "notes": ["The constants are the independent ones, in Voigt's notation, with x along a and y in the plane of a and b.", "The first three moduli are a polycrystal's, as Hill's means of Reuss's and Voigt's bounds, and they give the sound speeds and the Debye temperature. The hydrostatic bulk modulus is a single crystal's, in the limit of zero pressure. The minimum conductivity is Cahill's estimate of what vibrations alone would carry in the same solid fully disordered, at high temperature, and isn't the crystal's.", "An elastically stable crystal can still have unstable vibrations.", "The values leave out spin–orbit coupling.", "The remaining notes are on the crystal's structure and ground state.", "The gap in r²SCAN is typically 20 to 30% too narrow, by our tests.", "With spin–orbit coupling a gap in r²SCAN is usually too narrow, so it needn't be nearer the real one than the gap without."], "values": {"bulk_modulus_GPa": 65.3, "shear_modulus_GPa": 33.3, "young_modulus_GPa": 85.5, "poisson_ratio": 0.28, "elastically_stable": true, "elastic_constants_GPa": {"C11": 146, "C12": 53.0, "C13": 30.9, "C22": 146, "C23": 30.9, "C33": 89.8, "C44": 21.6, "C55": 21.6, "C66": 46.3, "C15": -0.8, "C25": 0.6, "C35": -0.1, "C46": 0.6}, "density_g_per_cm3": 6.27, "hydrostatic_bulk_modulus_GPa": 62.6, "bulk_modulus_bounds_GPa": [62.6, 67.9], "shear_modulus_bounds_GPa": [31.0, 35.7], "universal_anisotropy_index": 0.84, "bulk_over_shear_modulus": 1.96, "young_moduli_along_x_y_z_GPa": [122, 122, 80.2], "linear_compressibilities_along_x_y_z_per_TPa": [3.69, 3.69, 8.59], "longitudinal_sound_speed_km_per_s": 4.18, "transverse_sound_speed_km_per_s": 2.3, "mean_sound_speed_km_per_s": 2.57, "debye_temperature_K": 278, "minimum_lattice_thermal_conductivity_W_per_m_K": 0.65}, "structure": {"cell": {"a": 6.633, "b": 11.489, "c": 6.928, "beta": 108.59}, "sites": [["Rb", "2a", 0, 0, 0], ["Rb", "4g", 0, 0.3358, 0], ["La", "2d", 0, 0.5, 0.5], ["Ac", "4h", 0, 0.1668, 0.5], ["O", "4i", 0.2361, 0, 0.6853], ["O", "8j", 0.2245, 0.3372, 0.6854]], "relaxed_in": "r²SCAN", "starting_structure": "a calculated one from the Alexandria database"}, "ground_state": {"method": "r²SCAN", "program": "dft", "energy_above_hull_meV_per_atom": 2, "magnetic_order": "none"}, "run_times": {"this_property": ["r²SCAN relaxation in a fixed cell for the elastic constants, 9 runs (12 atoms, 90 k-points): from 8 s (1 step) to 2.1 min (6 steps) on 16 vCPUs, summing to 7.6 min."]}}